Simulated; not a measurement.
{"formula": "La2MnRhO6", "space_group": "C2/m", "property": "magnetocrystalline anisotropy and orbital moments", "method": {"name": "r²SCAN with spin–orbit coupling, in the projected form, by second variation", "program": "dft", "known_error": "Our tests hardly cover such a crystal, and so don't give its error. r²SCAN has no unique form for spins that can tilt. On 60 random magnets with small cells, in the DFT code but with older PAW data and coarser k-meshes, the spin–orbit part in its multicollinear form, which we trust less, differed from the projected form's by a median of 21%, and had the other sign for 6. In the projected form, second variation came within 10% of self-consistent runs for 56 of the 58 of those that had both."}, "notes": ["These values belong to the calculated collinear order, which may well not be the real one, and another order would have others.", "None of the insulators with first-row d³ or high-spin d⁵ ions that we set against measurement had a measured anisotropy over 0.3 meV per magnetic atom. Where the calculated one was larger, PBE and r²SCAN have differed by as much as a factor of two or three.", "The anisotropy is for 0 K, and includes the dipolar energy. We haven't tested the orbital moments against measurements.", "An element's sites are numbered as they come in the structure.", "The remaining notes are on the crystal's structure and ground state.", "In our tests on oxides, the gap in r²SCAN with a U missed measured ones by 0.5 eV on average, and was about as often too wide as too narrow.", "r²SCAN+U can choose the wrong magnetic order, or give one to a crystal that really has none."], "caution": "Some of these results are doubtful; see the notes after them.", "structure": {"cell": {"a": 9.762, "b": 5.416, "c": 5.552, "beta": 122.83}, "sites": [["La", "4i", 0.2519, 0, 0.761], ["Mn", "2a", 0, 0, 0], ["Rh", "2d", 0, 0.5, 0.5], ["O", "4i", 0.2546, 0, 0.3406], ["O", "8j", 0.053, 0.2471, 0.8118]], "relaxed_in": "r²SCAN+U (U = 1.7 eV on Mn)", "starting_structure": "a calculated one from the Alexandria database"}, "values": {"anisotropy_constant_MJ_per_m3": 0.37, "anisotropy_energy_meV_per_magnetic_atom": 0.29, "easy_axis": "[0.64 0 1]", "hard_axis": "[−0.38 0 1]", "direction_is_clear_of_the_known_error": null, "orbital_moments_μB": {"spins along [0.64 0 1]": {"Mn": -0.009, "Rh": 0.014}, "spins along b": {"Mn": 0.002, "Rh": 0.009}}}, "ground_state": {"method": "r²SCAN+U", "program": "dft", "energy_above_hull_meV_per_atom": 20, "magnetic_order": "antiferromagnetic"}, "notes_on_the_results": {"notes": ["In the calculated order, spins are parallel out to 5.55 Å, and opposed in all of the Mn–Mn pairs at 5.58 Å and in all at 5.71 Å. The real crystal's pattern can be another.", "These values may be far off, even in sign, since it is an insulator whose Mn has 4 of one spin's d orbitals, and none of the other's, over 80% full.", "Spin–orbit coupling is added to the collinear state by second variation. In r²SCAN the spin moments within atomic spheres are Mn ±3.22, O1 ±0.05 μB. This calculation leaves out the U, so its moments and gap differ from the ground state's. Without spin–orbit coupling, and on a rough k-mesh, the gap is about 0.2 eV.", "The easiest direction comes out as [0.64 0 1]. Spins along b cost 0.286 meV per magnetic atom more, and along [−0.38 0 1], the hardest, 0.397. The barrier between the first two is K = 0.371 MJ/m³, to within about 0.005 from the k-points and their smearing. In our tests on insulators semilocal functionals have missed by as much as this K, so which direction is easiest is in some doubt.", "In meV per magnetic atom, the energy along b less that along [0.64 0 1] is made of +0.301 from spin–orbit coupling in second variation and −0.015 from the dipolar fields between the atoms (without a sample's shape). Half the change in each element's spin–orbit energy is La −0.013, Mn +0.434, Rh −0.101, O −0.005. That splits what two elements cause together equally between them, and would add up to the first part if second order were exact.", "Orbital moments are means over a site's atoms, projected on orthogonalised (Löwdin) atomic orbitals, in second variation, and positive where parallel to the atom's spin.", "The dipolar part is summed over the spin density of the run without spin–orbit coupling. It leaves out each atom's field on itself, taking an atom to be all the points that lie nearest to it. With touching spheres as the atoms, it would be −0.003 meV per magnetic atom, in place of −0.015.", "In its projected form, r²SCAN sees the spin density only along the direction that is being tested, so a tilt of the spins away from that direction has no exchange field.", "The finest k-mesh has 600 points, with a smearing of 0.05 eV. The directions are compared by their free energies at that smearing. The PAW data and the cutoff, of 594 eV, are the defaults of the DFT code.", "The remaining notes are on the crystal's structure and ground state.", "Another structure of this formula, one from the Materials Project in space group P2_1/c, lies 6 meV per atom below the crystal."]}, "run_times": {"this_property": ["r²SCAN single point (20 atoms, 75 k-points, spin-polarised): 57 s on 4 vCPUs (Intel Xeon).", "NumPy and SciPy, dipolar sum over the spin density: 22 s on 4 vCPUs (Intel Xeon).", "r²SCAN single point with force-theorem magnetic anisotropy, continued from the converged state (20 atoms, 75 k-points, 600-point k-mesh for the non-self-consistent bands, spin-polarised): 17 min on 4 vCPUs (Intel Xeon).", "Together these used 74 vCPU-minutes."]}}